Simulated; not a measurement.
{"formula": "Co5(P2O7)4", "space_group": "P-1", "property": "band gap", "method": {"name": "HSE06, without phonons or spin–orbit coupling", "program": "dft", "known_error": "In our tests on 44 magnetic insulators of 3d metals, HSE06 missed the measured gap, mostly an edge of absorption, by 0.7 eV on average, and was usually too wide."}, "notes": ["Whether the gap is direct is judged in the zone of the magnetic cell, which is twice as large as the crystal's primitive cell and folds its bands.", "HSE06 can hold up moments and open a false gap in a compound that is really a metal, as many with one d electron or a mixed valence are.", "The remaining notes are on the crystal's structure and ground state.", "r²SCAN+U can choose the wrong magnetic order, or give one to a crystal that really has none."], "values": {"band_gap_eV": 0.26, "gap_type": "direct", "least_direct_gap_eV": 0.26, "sizes_of_the_largest_moments_within_atomic_spheres_μB": {"Co": 3.06, "O": 0.17}}, "structure": {"cell": {"a": 7.488, "b": 7.659, "c": 10.105, "alpha": 70.15, "beta": 86.65, "gamma": 87.07}, "sites": [["Co", "1a", 0, 0, 0], ["Co", "2i", 0.2419, 0.387, 0.3848], ["Co", "2i", 0.2569, 0.3379, 0.9404], ["P", "2i", 0.0508, 0.2591, 0.6885], ["P", "2i", 0.1816, 0.0557, 0.2612], ["P", "2i", 0.3439, 0.7168, 0.9843], ["P", "2i", 0.3408, 0.6965, 0.6992], ["O", "2i", 0.0148, 0.9246, 0.3281], ["O", "2i", 0.1256, 0.1955, 0.8373], ["O", "2i", 0.1083, 0.6075, 0.3219], ["O", "2i", 0.1557, 0.2041, 0.3298], ["O", "2i", 0.1319, 0.1475, 0.1022], ["O", "2i", 0.1972, 0.8418, 1.0157], ["O", "2i", 0.1992, 0.3301, 0.5781], ["O", "2i", 0.2119, 0.5395, 0.7757], ["O", "2i", 0.2654, 0.8422, 0.5767], ["O", "2i", 0.2927, 0.5144, 0.0398], ["O", "2i", 0.354, 0.9499, 0.2767], ["O", "2i", 0.3817, 0.7829, 0.8198], ["O", "2i", 0.4794, 0.3925, 0.3313], ["O", "2i", 0.5134, 0.7537, 0.0478]], "relaxed_in": "r²SCAN+U (U = 2.3 eV on Co)", "starting_structure": "a calculated one from the Alexandria database"}, "ground_state": {"method": "r²SCAN+U", "program": "dft", "energy_above_hull_meV_per_atom": 128, "band_gap_eV": 0.13, "magnetic_order": "antiferromagnetic", "kind_of_order_is_decided_in_this_method": false}, "run_times": {"this_property": ["HSE06 single point with band energies, 3 runs (82 atoms, 4 k-points, spin-polarised): from 87 s (bands at 3 k-points) to 2.9 min (bands at 7 k-points) on 32 vCPUs (AMD EPYC), summing to 6.0 min.", "PBEsol+U single point, 2 runs (82 atoms, 4 k-points, spin-polarised): 15 to 18 s each on 16 vCPUs (AMD EPYC).", "PBEsol+U search for the lowest filling of the orbitals (82 atoms, 4 k-points, spin-polarised, light settings): 2.5 min on 16 vCPUs (AMD EPYC).", "Together these used 4.0 vCPU-hours."]}}